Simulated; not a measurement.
{"series": "CH2CHC(O)CHCCHC*, on the clean faces of conductors", "what_changes": "the face", "about": "These values are gathered from the members' own records, and the series may have further members that aren't given here. A pair of members is compared in the methods that have both. The methods disagree on it if two put it in opposite orders, each by more than any stated margin, and it's otherwise too close to tell if one is within that margin. Signs are counted likewise. A percentage is null where the mean size is within the margin. Agreement between methods doesn't show that they're right.", "quantities": [{"quantity": "the energy of 7 CH4(g) + H2O(g) → CH2CHC(O)CHCCHC* + 12.5 H2(g), in eV", "methods_and_checks": ["Plane-wave PAW DFT. rev-vdW-DF2 made the structures and vibrations, from starts that learned potentials proposed, and r²SCAN+rVV10, optB88-vdW and RPBE are single points on those structures. optB88-vdW is close kin to rev-vdW-DF2, so their agreement shows little, and RPBE has no dispersion, so it binds large fragments too weakly. A star marks what is adsorbed. Each fragment is alone in its cell on a clean face, where a film that grows is crowded and rough. Energies are electronic, with no zero-point energy unless they say so. Against 9 binding energies of H, O and small molecules on Ru, Rh and Ir, derived from measurements, the mean absolute error was 0.33 eV (29% of the mean size) in rev-vdW-DF2, 0.49 (43%) in r²SCAN+rVV10, 0.33 (29%) in optB88-vdW and 0.29 (25%) in RPBE. In rev-vdW-DF2, all of them were too strong. RPBE's error is mostly that of NH₃ and two alkanes, which it binds too weakly or not at all. In rev-vdW-DF2, 7 differences between them of over 0.2 eV (0.61 on average) were 25% off, and 100% had the right sign. So rev-vdW-DF2 missed our pass mark (0.2 eV and 25%, with differences under 50% off and 85% right in sign). Trends between faces are barely tested. No measured case had a halogen, a precursor or a large ligand, or was on Mo or a compound."], "members": [{"member": "Ni(111)", "rev-vdW-DF2": 7.76, "r²SCAN+rVV10": 8.55, "optB88-vdW": 7.84, "RPBE": 10.89}, {"member": "Rh(111)", "rev-vdW-DF2": 6.86, "r²SCAN+rVV10": 7.42, "optB88-vdW": 6.98, "RPBE": 9.9}, {"member": "Ru(0001)", "rev-vdW-DF2": 5.88, "r²SCAN+rVV10": 6.52, "optB88-vdW": 6.1, "RPBE": 8.97}], "agreement": {"margin": 0.05, "all methods but RPBE": {"on_each_member's_sign": {"agree": 3, "disagree": 0}, "on_each_pair's_order": {"agree": 3, "disagree": 0}}, "all methods": {"on_each_member's_sign": {"agree": 3, "disagree": 0}, "on_each_pair's_order": {"agree": 3, "disagree": 0}}, "r²SCAN+rVV10 against rev-vdW-DF2": {"on_each_member's_sign": {"agree": 3, "disagree": 0}, "on_each_pair's_order": {"agree": 3, "disagree": 0}, "mean_difference": 0.663, "mean_absolute_difference_as_percent_of_the_mean_size": 9.7, "mean_absolute_difference_in_changes_between_members_as_percent_of_their_mean_size": 12.2}, "optB88-vdW against rev-vdW-DF2": {"on_each_member's_sign": {"agree": 3, "disagree": 0}, "on_each_pair's_order": {"agree": 3, "disagree": 0}, "mean_difference": 0.14, "mean_absolute_difference_as_percent_of_the_mean_size": 2.0, "mean_absolute_difference_in_changes_between_members_as_percent_of_their_mean_size": 7.4}, "RPBE against rev-vdW-DF2": {"on_each_member's_sign": {"agree": 3, "disagree": 0}, "on_each_pair's_order": {"agree": 3, "disagree": 0}, "mean_difference": 3.09, "mean_absolute_difference_as_percent_of_the_mean_size": 45.2, "mean_absolute_difference_in_changes_between_members_as_percent_of_their_mean_size": 4.8}}}]}